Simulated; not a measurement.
{"formula": "Cu", "space_group": "Fm-3m", "property": "a first look at the mean thermal expansion and, from orthorhombic up, each axis's", "method": {"name": "quasi-harmonic phonons in a learned potential, starting from the crystal as relaxed in r²SCAN", "program": "the learned potential PET-OMAD", "settings": {"potential": "PET-OMAD"}, "run_in": "PET-OMAD", "by_quantity": ["bulk modulus: PET-OMAD, Reuss's bound at 300 K, on a structure that the potential relaxed and DFT didn't", "Grüneisen parameter, linear thermal expansion: PET-OMAD, quasi-harmonic to first order, on a structure that the potential relaxed and DFT didn't, at 300 K", "heat capacity: PET-OMAD, quasi-harmonic to first order, at constant pressure, on a structure that the potential relaxed and DFT didn't, at 300 K", "mean linear thermal expansion: PET-OMAD, quasi-harmonic to first order, on a structure that the potential relaxed and DFT didn't"], "in_general": "The potential, not DFT, relaxes the crystal, whose phonons are calculated with it pulled and pushed. Grüneisen's relation gives the expansion, at the volume of 0 K. A potential's phonons can change erratically with strain. Which axis expands most is often wrong. The potential gives the forces and stresses. Our own scripts relax the crystal and take its compliance and force constants by finite differences, phonopy interpolates those, and the scripts sum over the modes.", "caveats": ["This first-order formula was chosen here over the full quasi-harmonic one because it matched measured expansions better, and this crystal may have been among those compared."]}, "values": {"mean_linear_thermal_expansion_at_300_K_by_a_learned_potential_in_10⁻⁶/K": 16.3, "mean_linear_thermal_expansion_from_300_to_1000_K_by_a_learned_potential_in_10⁻⁶/K": 17.0, "mean_Grüneisen_parameter_at_300_K_by_a_learned_potential": 2.1, "thermal_pressure_coefficient_at_300_K_by_a_learned_potential_in_MPa/K": 7.2, "Reuss_bulk_modulus_at_300_K_by_a_learned_potential_in_GPa": "141.3 (and 151.6 at 0 K without vibrations)", "heat_capacity_at_constant_pressure_at_300_K_by_a_learned_potential_in_J/(K·mol_of_atoms)": 24.2, "thermal_expansion_along_a_at_300_K_by_a_learned_potential_in_10⁻⁶/K": 16.3, "thermal_expansion_along_b_at_300_K_by_a_learned_potential_in_10⁻⁶/K": 16.3, "thermal_expansion_along_c_at_300_K_by_a_learned_potential_in_10⁻⁶/K": 16.3}, "structure": {"cell": {"a": 3.577}, "sites": [["Cu", "4a", 0, 0, 0]], "relaxed_in": "r²SCAN", "starting_structure": "a measured one from the Crystallography Open Database"}, "notes_on_the_results": {"notes": ["Thermal expansion, quasi-harmonic to first order, in the learned potential PET-OMAD, which learned PBEsol. The potential itself relaxed the crystal, to 11.32 Å³ per atom, and every value here is for that structure, which DFT didn't relax. The phonons are on a dense mesh, with the crystal pulled and pushed a little. It leaves out electrons, spins, defects, melting and other changes of phase, and any anharmonicity beyond the modes' shift with strain.", "At 300 K the mean linear coefficient is 16.3 × 10⁻⁶/K. The mean coefficient is 10.6 at 100 K, 15.1 at 200 K, 16.7 at 400 K, 16.9 at 500 K, 17.1 at 700 K and 17.2 at 1000 K, and averages 17.0 from 300 to 1000 K. The modes and the stiffness are kept as at 0 K, so a real crystal's coefficient usually rises further when hot.", "At 300 K the coefficient is the mean Grüneisen parameter, 2.10, times the heat capacity, 3.43 J/(K cm³), over three times the bulk modulus, 147.6 GPa by Reuss's bound, all at the volume that zero-point motion gives at 0 K. The first two multiply to the thermal pressure coefficient, by which the pressure rises at fixed volume: 7.20 MPa/K.", "The lowest third of the modes, at 114 cm⁻¹ on average, have a Grüneisen parameter of 1.98, and add 5.3 × 10⁻⁶/K to the mean coefficient. For the middle third (167 cm⁻¹) those are 2.10 and 5.4, and for the highest (227 cm⁻¹) 2.22 and 5.5.", "Zero-point motion changes the static crystal's volume by +0.63%, and warming to 300 K by a further +1.01%. That takes the bulk modulus from the static crystal's 151.6 GPa to 141.3. The heat capacity at 300 K is 23.5 J/(K·mol of atoms) at constant volume, and 24.2 at constant pressure."]}, "run_times": {"this_calculation": ["The learned potential PET-OMAD, relaxation (1 atom): 12 s on 4 vCPUs (AMD EPYC).", "The learned potential PET-OMAD, relaxation, and quasi-harmonic phonons in supercells (1-atom unit cell): 27 s on 4 vCPUs (AMD EPYC).", "Together these used 2.6 vCPU-minutes."]}}